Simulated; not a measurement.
{"formula": "Ca4Au5In", "space_group": "P4/mmm", "property": "Bader charges", "method": {"name": "r²SCAN, with Bader's analysis of the density", "program": "our DFT code", "known_error": "In our tests on over 100 crystals, our DFT code's and VASP's mean charges of an element differed by 0.01 e in the median, and by about 0.3 e at most, in perchlorates, where our DFT code's match a calculation with all the electrons."}, "notes": ["Sites are numbered by element in the order of the structure's list, and are given only where an element's atoms differ by 0.05 e or more.", "A Bader charge is not an oxidation state: in a salt it's usually smaller, and in an alloy it also counts how the atoms share the space.", "Our own script averages the atoms' charges, and gives any maximum of the density on a bond between two like atoms of a non-metal or metalloid to those atoms.", "Electrons between the atoms, as in an electride, count as an atom's unless the density has a maximum there.", "The values leave out spin–orbit coupling."], "values": {"mean_charges_e": {"Ca": 1.4, "Au": -1.23, "In": 0.57}, "charges_of_unlike_sites_e": {"Au1": -1.37, "Au2": -1.34, "Au3": -1.05}, "mean_basin_volumes_Å3": {"Ca": 13.6, "Au": 31.0, "In": 19.3}}, "structure": {"cell": {"a": 3.586, "c": 17.781}, "sites": [["Ca", "2g", 0, 0, 0.1027], ["Ca", "2g", 0, 0, 0.3096], ["Au", "1c", 0.5, 0.5, 0], ["Au", "2h", 0.5, 0.5, 0.2045], ["Au", "2h", 0.5, 0.5, 0.4089], ["In", "1b", 0, 0, 0.5]], "relaxed_in": "r²SCAN", "starting_structure": "a calculated one from the Alexandria database"}, "ground_state": {"method": "r²SCAN", "program": "our DFT code", "energy_above_hull_meV_per_atom": 92, "magnetic_order": "none"}, "notes_on_the_results": {"notes": ["The remaining notes are on the crystal's structure and ground state.", "Spin–orbit coupling takes the ground state's density of states at the Fermi level from 0.58 to 0.46 per eV per atom."]}, "run_times": {"this_property": ["Our DFT code, r²SCAN single point with Bader charges (10 atoms, 392 k-points): 66 s on 4 vCPUs (Intel Xeon)."]}}